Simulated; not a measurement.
{"fragment": "SiH2Cl", "formula": "SiH2Cl", "covered_by": "Rh*, 32 in the cell, or 20.2 a nm²", "face": "MnP-type RhSi(011)", "about": "Part of a network of reactions for the thermal atomic layer deposition of RhSi on itself. The slab was cut from the crystal at rev-vdW-DF2's lattice (a = 5.570, b = 3.107, c = 6.393 Å), and is 7.0 Å thick, with its lowest 50% of atoms held and Si outermost. In rev-vdW-DF2 it had the lowest surface energy of 38 endings of 9 low-index faces that aren't polar, each in its smallest cell, at chemical potentials midway between those of the film's equilibria with its two neighbouring solids. In rev-vdW-DF2's tests of this slab with Cl, CO and an adatom, a finer k-mesh than the energies' moved an energy of adsorption by up to 0.02 eV (1.2%), and more held layers by 0.05 eV (3.8%), where the percentages are of those energies' mean size. The film is taken to be this form of the crystal, though it may grow in another, or be amorphous.", "method": "Plane-wave PAW DFT in our DFT code. rev-vdW-DF2 made the structures and vibrations, from starts that learned potentials proposed, and r²SCAN+rVV10, optB88-vdW and RPBE are single points on those structures. optB88-vdW is close kin to rev-vdW-DF2, so their agreement shows little. RPBE has no dispersion, so it binds large fragments too weakly, to the slab and to each other. A star marks what is adsorbed. Energies are electronic, with no zero-point energy unless they say so. PET-MAD ran with D3 dispersion. The slab is Rh48Si48, with its lowest 48 atoms held, in a cell of 1.58 nm² by 25 Å, with a dipole correction. Its k-mesh is 2×2 shifted for structures and 2×2 shifted for energies, which are extrapolated from a Gaussian smearing of 0.2 eV. Each energy had a search for lower electronic states. rev-vdW-DF2's also tested for a magnet, and the other methods have spin only where it found one. In a bond or a structure the slab's atoms are marked (s) and the layer's (l), and z is from the slab's highest atom under the layer alone. Atoms count as bonded within 1.22 times the sum of their covalent radii plus 0.1 Å, and hollows of different stacking aren't told apart. Wavenumbers are with the slab held still, so by the reduced mass the stretch of a bond to one of its atoms is too low, by up to about half where that atom is much the lighter. The layer is held still too, so the stretch of a heavy atom's bond to one of its light atoms can be several times too low. The layer serves as the surface. Its atoms stay near their places in the lowest arrangement found in which all touch the slab, and none of the slab's moves by over about 1.8 Å. Each energy is taken against that layer alone. Whatever the equation names is added to the whole layer. Whether such a layer would form, or last at a process's temperature, isn't tested here.", "the_layer_alone_in_rev-vdW-DF2": {"copies_by_their_bonds": {"Rh to 4 Rh and 2 Si": 8, "Rh to 1 Rh and 2 Si": 8, "Rh to 1 Si": 8, "Rh to 1 Rh and 1 Si": 8}, "contacts_of_bonding_length_between_copies": {"Rh–Rh": 96}, "it_rebuilds_the_face": "It moves atoms of the slab by up to about 0.8 Å."}, "known_errors": ["Against 9 binding energies of H, O and small molecules on Ru, Rh and Ir, derived from measurements, the mean absolute error was 0.33 eV (29% of the mean size) in rev-vdW-DF2, 0.49 (43%) in r²SCAN+rVV10, 0.33 (29%) in optB88-vdW and 0.29 (25%) in RPBE. In rev-vdW-DF2, all of them were too strong. RPBE's error is mostly that of NH₃ and two alkanes, which it binds too weakly or not at all. In rev-vdW-DF2, 7 differences between them of over 0.2 eV (0.61 on average) were 25% off, and 100% had the right sign. So rev-vdW-DF2 missed our pass mark (0.2 eV and 25%, with differences under 50% off and 85% right in sign). Trends between faces are barely tested. No measured case had a halogen, a precursor or a large ligand, or was on Mo or a compound.", "That check is of clean faces. Among spectators only two values were checked, water's binding among O on Ru and CO's barrier to burning among O on Rh (with 0.44 of a layer, against the measured 0.5), and the mean absolute error was 0.18 eV (20% of the mean size) in rev-vdW-DF2, 0.33 (37%) in r²SCAN+rVV10, 0.18 (21%) in optB88-vdW and 0.27 (30%) in RPBE. These are too few for a pass.", "A lower arrangement may exist. A fragment that is no step's reactant has seldom had such a start.", "Of 161 random states and tops on covered faces, a search twice as long from another seed found one lower by over 0.1 eV for 29 (18%), by 1.12 eV at most, and only a higher one for 25. It found one for 1 of the 2 that had none.", "In 14 random cases with no spin in the narrower cells, VASP's r²SCAN+rVV10 gave the saddles' heights over their two ends within 0.008 eV of this program's on average (1.0% of their mean size), and 0.04 eV at worst."], "search": "The learned potential PET-MAD relaxed 40 starts, and then 16 changes to the lowest. Another learned potential relaxed the lowest again, with more starts. DFT relaxed 4 of the proposed structures.", "reaction": "SiH4(g) + HCl(g) → SiH2Cl* + 1.5 H2(g)", "its_energy_eV": {"covered": {"rev-vdW-DF2": -3.55, "r²SCAN+rVV10": -3.97, "optB88-vdW": -3.41, "RPBE": -2.83, "range": "1.14 eV, 33% of their mean size (0.56 eV without RPBE)", "signs": "agree"}}, "in_rev-vdW-DF2": {"bonded": "Si to 4 Rh; H to 1 Rh (×2)", "bonds_to_the_slab_Å": {"Si1–Rh(l)": [2.3, 2.33, 2.33, 2.98], "H2–Rh(l)": [1.65], "H3–Rh(l)": [1.62]}, "own_bonds_Å": {"Si1–H2": 1.8, "Si1–Cl4": 2.07}, "bader_charge_e": 0.53, "bader_charges_e": {"Si1": 1.71, "H2": -0.28, "H3": -0.17, "Cl4": -0.72}, "work_function_eV": {"the_layer_alone": 5.11, "with_it": 5.22}, "wavenumbers_cm-1": "42 74 153 224 254 322 359 392 545 759 1714 1790", "structure_Å": "Si1 0.00 0.00 3.57; H2 1.71 -0.07 4.11; H3 -0.33 -1.89 3.96; Cl4 -0.69 0.82 5.34; Rh(l) 1.26 -1.70 1.48; Rh(l) -0.55 0.54 1.41; Rh(l) 2.06 0.46 2.59; Rh(l) -1.19 -1.75 2.58"}, "notes": ["So that value says nothing of the layer's effect, and isn't given."], "doubts": ["Some of these results are doubtful; see the notes after them."], "notes_on_the_results": {"doubts": ["SiH2Cl* is 0.25 eV higher in rev-vdW-DF2 in the lowest pose found with no bond past the usual limit.", "In rev-vdW-DF2 1 of 4 starts of SiH2Cl* didn't stay as they were. The lowest of those became SiCl* + 2 H*, 0.80 eV below the given state, which may be short-lived."]}, "run_times": ["a search for a fragment's layers with the learned potential PET-MAD (132 atoms): 3,037 s on 16 vCPUs (AMD EPYC).", "anneals by molecular dynamics, and relaxations with a learned potential, and not DFT (128 atoms): 124 s on one shared H100.", "relaxations with a learned potential, and not DFT, 2 runs (128 to 132 atoms): 2 to 13 s each on one shared H100.", "rev-vdW-DF2 relaxation of a slab in our DFT code, 9 runs (128 to 132 atoms): 67 to 798 s each on 16 vCPUs (AMD EPYC, Intel Xeon).", "rev-vdW-DF2 single point on a slab in our DFT code, with a search for lower electronic states, 4 runs (128 to 132 atoms): 186 to 589 s each on 16 vCPUs (AMD EPYC, Intel Xeon).", "a search for a fragment's poses with the learned potential PET-MAD (132 atoms): 381 s on 16 vCPUs (AMD EPYC).", "r²SCAN+rVV10 single point on a slab in our DFT code, with a search for lower electronic states, 2 runs (128 to 132 atoms): 221 to 427 s each on 16 vCPUs (AMD EPYC).", "optB88-vdW single point on a slab in our DFT code, with a search for lower electronic states, 2 runs (128 to 132 atoms): 50 to 86 s each on 16 vCPUs (AMD EPYC, Intel Xeon).", "RPBE single point on a slab in our DFT code, with a search for lower electronic states, 2 runs (128 to 132 atoms): 43 to 82 s each on 16 vCPUs (AMD EPYC, Intel Xeon).", "rev-vdW-DF2 force constants of an adsorbate by finite differences in our DFT code (132 atoms): 635 s on 16 vCPUs (AMD EPYC)."]}